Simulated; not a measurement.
{"formula": "Ba2Ce2O5", "space_group": "C2/m", "property": "electric field gradients and quadrupole couplings", "method": {"name": "r²SCAN+U (U = 1 eV on Ce)", "program": "dft", "known_error": "In our tests on 74 crystals, none a known magnet or with a U, 83 quadrupole couplings lay typically 10% from the measured ones, but small ones can be far off, and in four salts with nearly degenerate d orbitals Fe's Mössbauer splittings were mostly 1.6 to 3 times too large."}, "notes": ["The gradients are for atoms at rest. Vzz is the tensor's principal value of largest size. A coupling is the size of eQVzz/h, for the isotope's tabulated quadrupole moment Q (Stone, IAEA, INDC(NDS)-0833, 2021). A site's number counts its element's sites in the structure's order.", "Spin–orbit coupling is left out, which can move the gradients at and beside Ce. In our tests it moved some heavy elements' by next to nothing, and Bi's in Bi₂Se₃ by over half.", "The gradients are those of the magnetic state, whose order, uneven filling of the orbitals or slight distortion can give a site a gradient or an asymmetry that the structure's symmetry forbids. Where it makes a site's atoms differ, the largest is given. An NQR line leaves out the hyperfine field of that order, which would split it.", "The remaining notes are on the crystal's structure and ground state.", "In our tests on UO₂, CeO₂ and CeF₃, the gap in r²SCAN+U was about 1 to 3 eV too narrow (against the measured gaps in Chen and Kaltsoyannis, J. Phys. Chem. C 126, 11426, 2022; Lukens et al., Chemical Science, 2023; and Itoh et al., Journal of Luminescence, 2009).", "r²SCAN+U can choose the wrong magnetic order, or give one to a crystal that really has none."], "caution": "Some of these results are doubtful; see the notes after them.", "values": {"sites": {"Ba": {"Vzz_1e21_V_per_m2": 5.49, "asymmetry": 0.46, "isotope": "137Ba", "quadrupole_coupling_size_MHz": 31.4, "highest_NQR_line_MHz": 16.2}, "Ce": {"Vzz_1e21_V_per_m2": null}, "O1": {"Vzz_1e21_V_per_m2": -1.04, "asymmetry": 0.57, "Vzz_axis": "at 23° to its shortest bond (to Ce)", "isotope": "17O", "quadrupole_coupling_size_MHz": 0.641, "highest_NQR_line_MHz": 0.182}, "O2": {"Vzz_1e21_V_per_m2": 2.03, "asymmetry": 0.73, "Vzz_axis": "along b", "isotope": "17O", "quadrupole_coupling_size_MHz": 1.25, "highest_NQR_line_MHz": 0.346}, "O3": {"Vzz_1e21_V_per_m2": -1.64, "asymmetry": 0.17, "Vzz_axis": "along b", "isotope": "17O", "quadrupole_coupling_size_MHz": 1.02, "highest_NQR_line_MHz": 0.303}}}, "structure": {"cell": {"a": 12.916, "b": 4.41, "c": 7.367, "beta": 124.52}, "sites": [["Ba", "4i", 0.3701, 0, 0.0149], ["Ce", "4i", 0.1097, 0, 0.4107], ["O", "2a", 0, 0, 0], ["O", "4i", 0.1207, 0, 0.7401], ["O", "4i", 0.3446, 0, 0.63]], "relaxed_in": "r²SCAN+U (U = 1 eV on Ce)", "starting_structure": "a calculated one from the Alexandria database"}, "ground_state": {"method": "r²SCAN+U", "program": "dft", "energy_above_hull_meV_per_atom": 35, "magnetic_order": "antiferromagnetic", "kind_of_order_is_decided_in_this_method": false}, "notes_on_the_results": {"notes": ["In 10²¹ V/m², Vzz comes out as −4.99 (asymmetry 0.89) at Ce. That isn't given as a value, since the f shell may be partly filled, and this calculation can't be relied on for which of its orbitals are filled.", "By Löwdin's projections, O1's p orbital along the axis of Vzz holds 1.65 electrons, and the two across it 1.66 each on average; O2's p orbital along the axis of Vzz holds 1.65 electrons, and the two across it 1.66 each on average; O3's p orbital along the axis of Vzz holds 1.64 electrons, and the two across it 1.65 each on average. These counts move charge from anions to cations, so they compare only between sites with like neighbours, and to about 0.03 electron. In our tests an imbalance of under 0.2 electron followed the gradient poorly.", "Where the asymmetry is near 1, Vzz's sign and axis say little.", "The remaining notes are on the crystal's structure and ground state.", "The magnetic order is undecided, since the lowest states are too close to rank with confidence.", "The gap depends on the order: in r²SCAN+U and on the same k-points, another state, with a net moment of 2.0 μB per formula unit, has a gap that is 0.09 eV narrower.", "The electrons with a U may settle in several states, and this is the lowest that a search found in this cell."]}, "run_times": {"this_property": ["r²SCAN+U single point with electric field gradients (18 atoms, 120 k-points, spin-polarised): 38 s on 16 vCPUs (Intel Xeon).", "r²SCAN+U single point (18 atoms, 120 k-points, spin-polarised): 65 s on 16 vCPUs (Intel Xeon).", "Together these used 27 vCPU-minutes."]}}